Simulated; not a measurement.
{"formula": "K3Na4Hg4", "space_group": "Immm", "property": "relaxed structure and formation energy", "method": {"name": "r²SCAN", "program": "our DFT code", "known_error": "On alloys and other crystals with few anions or none in our tests, it missed measured formation enthalpies by 0.05 eV per atom and volumes by 1.5% on average. Its competing phases and elements may have used any of our builds. Put on one zero, their energies agreed within 0.13 meV per atom in nine of ten, but about one magnetic run in fifty ended in another state."}, "notes": ["A learned potential took the relaxation's first steps, and DFT finished it. No distortion of lower symmetry was looked for, except any that an order of spins or orbitals brings, so the crystal may be unstable against one.", "The values with spin–orbit coupling rest on a further run, with no atom moved. All the others leave it out. In our tests on six compounds, our DFT code and VASP differed by 0.01 eV per atom on average in the coupling's effect on the formation energy.", "The hull is built from a list of measured and predicted phases of these elements, in the same method. Most of those were relaxed by a learned potential and then loosely by DFT, which in a few left the potential's cell as it was.", "The states at the Fermi level are averaged over about 0.1 eV.", "A label such as K1 counts that element's sites, in the structure's order.", "The formation energy is relative to bcc K, bcc Na and solid Hg.", "Our list of phases has no other structure of this formula, so none was compared."], "values": {"formation_energy_eV_per_atom": -0.185, "energy_above_hull_meV_per_atom": 19, "cohesive_energy_eV_per_atom": 0.98, "band_gap_eV": 0.0, "states_at_fermi_level_per_eV_per_atom": 0.37, "unenhanced_sommerfeld_coefficient_mJ_per_K2_per_mol_of_atoms": 0.88, "density_g_per_cm3": 4.39, "volume_Å3_per_atom": 34.83, "magnetic_order": "none", "formation_energy_with_spin_orbit_eV_per_atom": -0.21, "band_gap_with_spin_orbit_eV": 0.0, "states_at_fermi_level_with_spin_orbit_per_eV_per_atom": 0.41, "dimensions_of_bonding": 3, "is_polar": false, "nearest_neighbours_Å": {"Hg–Hg": 2.94, "Na–Hg": 3.19, "K–Hg": 3.62}, "neighbours": {"K1": "6 Hg (2 at 3.76 and 4 at 3.88 Å) and 8 Na at 4.28 Å", "K2": "6 Hg (4 at 3.62 and 2 at 3.71 Å), 6 Na (4 at 3.77 and 2 at 3.91 Å) and 1 K at 4.20 Å", "Na": "4 Hg (3 at 3.19 and 1 at 3.22 Å), 3 Na (1 at 3.50 and 2 at 3.77 Å) and 5 K (2 at 3.77, 1 at 3.91 and 2 at 4.28 Å)", "Hg1": "1 Hg at 2.94 Å, 2 Na at 3.19 Å and 6 K (4 at 3.62 and 2 at 3.88 Å)", "Hg2": "6 Na (4 at 3.19 and 2 at 3.22 Å) and 3 K (2 at 3.71 and 1 at 3.76 Å)"}, "lowest_mixture_of_other_formulas": [{"formula": "Na3Hg2", "space_group": "P4_2/mnm", "share_of_atoms": 0.606, "formation_energy_eV_per_atom": -0.23, "structure_is_from": "the Materials Project"}, {"formula": "KHg", "space_group": "P-1", "share_of_atoms": 0.242, "formation_energy_eV_per_atom": -0.265, "structure_is_from": "the Materials Project"}, {"formula": "K", "share_of_atoms": 0.151}], "energy_above_that_mixture_meV_per_atom": 19}, "structure": {"cell": {"a": 5.094, "b": 8.784, "c": 17.12}, "sites": [["K", "2a", 0, 0, 0], ["K", "4j", 0.5, 0, 0.3772], ["Na", "8l", 0, 0.3009, 0.3269], ["Hg", "4h", 0, 0.1674, 0.5], ["Hg", "4i", 0, 0, 0.2196]], "relaxed_in": "r²SCAN", "before_relaxation": {"source": "a calculated one from the Alexandria database", "space_group": "Immm", "cell": {"a": 5.052, "b": 8.969, "c": 17.413}, "sites": [["K", "2a", 0, 0, 0], ["K", "4j", 0.5, 0, 0.3778], ["Na", "8l", 0, 0.3031, 0.3274], ["Hg", "4h", 0, 0.1722, 0.5], ["Hg", "4i", 0, 0, 0.2227]]}}, "notes_on_the_results": {"notes": ["The relaxed crystal is itself among the listed phases, one from Alexandria.", "No lower state came from starting with parallel spins."]}, "run_times": {"relaxation_and_ground_state": ["The learned potential PET-MAD, first guess at the structure, which DFT may not use (11 atoms): 15 s on 4 vCPUs (AMD EPYC).", "Our DFT code, r²SCAN single point, 5 runs (11 atoms): from 9 s (80 k-points, light settings) to 47 s (240 k-points) on 4 vCPUs, summing to 2.4 min.", "Our DFT code, r²SCAN relaxation (11 atoms, 120 k-points, 4 steps): 12 s on 16 vCPUs (Intel Xeon).", "Our DFT code, r²SCAN single point with band energies (11 atoms, 135 k-points, bands at 136 k-points): 14 s on 16 vCPUs (Intel Xeon).", "Our DFT code, r²SCAN single point with density of states (11 atoms, 48 k-points, 384-point k-mesh for the density of states): 11 s on 16 vCPUs (Intel Xeon).", "Our DFT code, r²SCAN+SOC single point with density of states (11 atoms, 48 k-points, 384-point k-mesh for the density of states): 35 s on 16 vCPUs (Intel Xeon).", "Together these used 30 vCPU-minutes."]}}